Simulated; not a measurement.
{"formula": "Ba8P5H", "space_group": "I-4", "property": "Bader charges", "method": {"name": "r²SCAN+rVV10, with Bader's analysis of the density", "program": "our DFT code", "known_error": "In our tests on over 100 crystals, our DFT code's and VASP's mean charges of an element differed by 0.01 e in the median, and by about 0.3 e at most, in perchlorates, where our DFT code's match a calculation with all the electrons."}, "notes": ["A Bader charge is not an oxidation state: in a salt it's usually smaller, and in an alloy it also counts how the atoms share the space.", "Our own script averages the atoms' charges, and gives any maximum of the density on a bond between two like atoms of a non-metal or metalloid to those atoms.", "The remaining notes are on the crystal's structure and ground state.", "The gap in r²SCAN+rVV10 is typically 20 to 30% too narrow, by our tests."], "structure": {"cell": {"a": 9.679, "c": 9.707}, "sites": [["Ba", "8g", 0.0679, 0.3132, 0.9336], ["Ba", "8g", 0.0727, 0.1783, 0.3065], ["P", "2a", 0, 0, 0], ["P", "8g", 0.1279, 0.2461, 0.6234], ["H", "2c", 0, 0.5, 0.25]], "relaxed_in": "r²SCAN+rVV10", "starting_structure": "a calculated one, made by putting other elements into a structure from the Materials Project or the Crystallography Open Database and relaxing it with the learned potential PET-OMat"}, "values": {"mean_charges_e": {"Ba": 1.27, "P": -1.88, "H": -0.78}, "mean_basin_volumes_Å3": {"Ba": 29.4, "P": 39.5, "H": 22.2}}, "ground_state": {"method": "r²SCAN+rVV10", "program": "our DFT code", "energy_above_hull_meV_per_atom": 7, "magnetic_order": "none"}, "run_times": {"this_property": ["Our DFT code, r²SCAN+rVV10 single point with Bader charges (14 atoms, 96 k-points): 65 s on 4 vCPUs (Intel Xeon)."]}}